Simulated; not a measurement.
{"formula": "CsPrS2", "space_group": "R-3m", "property": "point defect", "of": {"defect": "Pr vacancy"}, "method": {"name": "HSE06 supercell at one k-point, with the atoms held where r²SCAN+rVV10 left them after a search in PBEsol, and corrected for its size", "program": "VASP 6.6.1, with our DFT code for the band gap and the permittivities, and pydefect 0.10.1 for the correction", "known_error": "This sort of defect wasn't checked systematically, but donors' levels deeper than 0.1 eV were 0.3 eV from measured ones on average, and anion vacancies' 0.5 eV; it binds localised holes less deeply than our study in r²SCAN, by up to 2 eV in the widest gaps."}, "notes": ["Charges from +3 to −3 were calculated, in a supercell of 48 atoms whose images lie 12.0 Å apart. There, at one mean-value k-point, away from Γ, VASP relaxed 46 defect structures with PBEsol, and then, with r²SCAN+rVV10, the best at each charge that the defect held. A relaxation stops, often at its first step in the second functional, once it is predicted to gain under 4 meV more in the first or 8 meV in the second, and that gain is counted. One that runs out of steps may have up to 50 meV left. The size correction (after Kumagai and Oba) uses a static permittivity of 8.7 to 14.5 by axis.", "At a charge of −1 or above, the vacancy's holes can bond the anions around it in many ways. So further starting structures brought those anions together, or moved one towards the empty site. The most promising new structures, if any, were also relaxed in r²SCAN+rVV10, and count where it finds them clearly lower. A still lower one isn't ruled out.", "The remaining notes are on the crystal's structure and ground state.", "Pr is calculated as trivalent, with its 4f electrons held in the core, so their moment and levels are left out. Its PAW file is pslibrary's, regenerated with an added f projector that was set by agreement with VASP.", "The gap in r²SCAN+rVV10 is usually too narrow, but the 4f levels that are left out, above all Pr's and Tb's, can really lie inside a wide gap, and make the real one narrower still."], "caution": "Some of these results are doubtful; see the notes after them.", "structure": {"cell": {"a": 4.242, "c": 24.194}, "sites": [["Cs", "3a", 0, 0, 0], ["Pr", "3b", 0, 0, 0.5], ["S", "6c", 0, 0, 0.23]], "relaxed_in": "r²SCAN+rVV10", "starting_structure": "a calculated one from the Materials Project"}, "values": {"host_band_gap_eV": 3.01, "stable_charges": [3, 1, -1, -3], "further_charges_may_be_stable": true, "transition_levels": [{"charges": "+3/+1", "above_valence_band_eV": 0.71, "below_conduction_band_eV": 2.29}, {"charges": "+1/-1", "above_valence_band_eV": 1.38, "below_conduction_band_eV": 1.62}, {"charges": "-1/-3", "above_valence_band_eV": 1.49, "below_conduction_band_eV": 1.52}]}, "ground_state": {"method": "r²SCAN+rVV10", "program": "our DFT code", "energy_above_hull_meV_per_atom": 0, "magnetic_order_without_4f_moments": "none"}, "notes_on_the_results": {"notes": ["VASP then ran HSE06 on eight of the defect's structures and on the perfect cell, with the atoms held. Those are the states that were stable in r²SCAN or might become so, and the hybrid hasn't tested any other charge. The valence-band top is the perfect cell's highest level, moved by r²SCAN's step from its k-point to the true top, and the gap of 3.0 eV is HSE06's by our DFT code. The 4f electrons of Pr are held in the core, so any band edge, level or trapping that they would bring is left out.", "As the Fermi level rises through the gap, the defect's charge goes from +3 to +1, then −1, then −3. (+3/+1) lies 0.71 eV above the valence-band top and 2.29 eV below the conduction-band bottom. It takes more than one electron at once (negative U), and there the charge +2 lies 0.16 eV higher. (+1/−1) lies 1.38 eV above the valence-band top and 1.62 eV below the conduction-band bottom. It takes more than one electron at once (negative U), and there the charge 0 lies 0.32 eV higher. (−1/−3) lies 1.49 eV above the valence-band top and 1.52 eV below the conduction-band bottom. It takes more than one electron at once (negative U), and there the charge −2 lies 0.39 eV higher.", "Counting from the valence-band top, the study from r²SCAN+rVV10's energies, in the same gap, has (+3/+1) at 0.66 eV; (+1/−2) at 1.30 eV; (−2/−3) at 1.49 eV. That study's energy at a charge of −2 isn't plain r²SCAN's, whose self-interaction tends to spread a carrier. The trapped hole's energy is taken from its orbital, as calculated in the same structure without that carrier.", "At a charge of −3, its 6 nearest S (at first 2.89 Å away) move about 0.3 Å outwards. At a charge of −1, its 6 nearest S (at first 2.89 Å away) move by up to 0.4 Å outwards and 0.8 Å inwards, and two S have formed a bond of 2.12 Å. At a charge of +1, one S atom nearby moves 2.2 Å towards the site, and then has 2 S at 2.11 Å. At a charge of +3, one S atom nearby moves 3.3 Å, into the empty site, and then has 3 S at 2.09 to 2.11 Å.", "With self-interaction taken out, the study in r²SCAN traps a hole 1.49 eV from the valence-band top, at a charge of −2. Methods can differ by half an eV or more on such a carrier, even on one structure.", "At a charge of +3 it has in effect become S on Pr's site beside a vacancy of S. No barrier to that change was calculated, so a plain vacancy may persist, with other levels. Only the nearest neighbours are listed, so longer bonds may be left out.", "The study in r²SCAN has these doubts, which the hybrid hasn't tested. With the Fermi level at the conduction-band bottom, Cs on Pr's site and a distant vacancy of Cs together cost 0.6 eV less, so there this vacancy may turn into such a pair.", "HSE06 often makes so wide a gap too narrow, by a few tenths of an eV or, in the widest, by over 2 eV, so levels may lie further from one edge or both than is given, and one just inside the true gap may be missed.", "Another form of this crystal is 3 meV per atom lower, so this one may be unstable to a distortion that this supercell can't hold."]}, "run_times": {"this_property": ["Our DFT code, r²SCAN single point, 2 runs (4 atoms): 6 s (81 k-points) and 9 s (392 k-points) on 4 vCPUs (Intel Xeon).", "Our DFT code, r²SCAN single point with band energies, 3 runs (4 atoms): from 6 s (81 k-points, bands at 50 k-points) to 6 s (196 k-points, bands at 4 k-points) on 4 vCPUs (Intel Xeon), summing to 18 s.", "Our DFT code, HSE06 single point with band energies (4 atoms, 81 k-points, bands at 1 k-point): 16 s on 16 vCPUs (Intel Xeon).", "Our DFT code, r²SCAN DFPT Γ-point phonons, permittivity and Born charges with their ground state (4 atoms, 196 k-points, 256-point k-mesh for the field's response in a reduced basis, 672-point k-mesh for the sum of the electric susceptibility): 1.8 min on 16 vCPUs (Intel Xeon).", "pydefect, finite-size charge corrections, 65 runs: 2 to 3 s each on 4 vCPUs, summing to 2.6 min.", "Its runs, timed or not, include those on the perfect crystal, and the semilocal search for the defect's structures."]}}